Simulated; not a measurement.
{"formula": "Ba2AgZn2Al", "space_group": "Ibam", "property": "orbital make-up of the electronic states", "method": {"name": "r²SCAN, with Löwdin's projections of the states", "program": "our DFT code", "known_error": "In our tests on 61 crystals, our DFT code and VASP agreed within 0.05 eV on a centre and 1 point on a share nine times in ten, but another choice of orbitals often changes a share by 10 to 60% of itself, and typically moves a centre by 0.1 eV, or by 0.3 for an early metal's d and 0.7 for a metal's p."}, "notes": ["Our DFT code projects the states on free atoms' orbitals, made orthogonal by Löwdin's method, and our own script averages over energy, so counts and shares are approximate.", "A shell's centre is the mean energy of the middle 80% of its filled states, over all its element's atoms, and its marks are the means around their 10% and 90% points. Its count includes its share of the bonds, so a formally empty shell has one too.", "In our tests against measurement (in arXiv:1505.05245 and arXiv:2007.11150), r²SCAN put the d states of Zn and Cd 1.6 to 3.2 eV too high.", "Energies are from the Fermi level, and states are counted down to −12 eV, or −17 for Ba 5p, Zn 3d and Al 3p. A shell may have gaps between its marks, so its centre is a mean and needn't be a level. Weight in a distant band can pull a mark far out, and the centre too.", "Densities of states are of both spins, and are converged to about 5%, except beside narrow peaks and in dips. Those at the Fermi level are averaged over about 0.1 eV, so beside a steep edge they take in its tail.", "The rest of the states lies in shells that aren't named, such as most elements' outer s, or in no orbital, as between the atoms. Most metals' empty p shells aren't projected on, so their neighbours' counts and shares take in part of that weight.", "The empty d shell of Ba is projected on for the shares, and not for the counts.", "The d shell of Ba is wide enough to take in part of the neighbours' states, so its weight at the Fermi level can be too high.", "These states are calculated without spin–orbit coupling, which would split Ba 5p."], "structure": {"cell": {"a": 6.357, "b": 16.965, "c": 6.417}, "sites": [["Ba", "8j", 0.2458, 0.1579, 0], ["Ag", "4a", 0, 0, 0.25], ["Zn", "8j", 0.2346, 0.4135, 0], ["Al", "4b", 0.5, 0, 0.25]], "relaxed_in": "r²SCAN", "starting_structure": "a calculated one from the Alexandria database"}, "values": {"filled_shells": {"Ba 5p": {"electrons_per_atom": 6.0, "centre_eV": -14.06, "lower_mark_eV": -14.2, "upper_mark_eV": -13.9}, "Ag 4d": {"electrons_per_atom": 9.9, "centre_eV": -4.9, "lower_mark_eV": -5.7, "upper_mark_eV": -4.2}, "Zn 3d": {"electrons_per_atom": 10.0, "centre_eV": -7.23, "lower_mark_eV": -7.3, "upper_mark_eV": -7.1}, "Al 3p": {"electrons_per_atom": 3.2, "centre_eV": -2.31, "lower_mark_eV": -6.5, "upper_mark_eV": -0.3}}, "states_at_the_fermi_level_per_eV_per_atom": 0.59, "mean_states_per_eV_per_atom_in_ranges_from_the_fermi_level": {"−1.5 to 0 eV": 0.56, "−0.3 to 0 eV": 0.68, "0 to 0.3 eV": 0.43, "0 to 1.5 eV": 0.71}, "shares_at_the_fermi_level_percent": {"Ba 5d": 48, "Al 3p": 17, "Ag 4d": 1, "the rest": 34}, "states_at_the_fermi_level_per_eV_per_atom_of_its_element": {"Ba 5d": 0.85, "Ag 4d": 0.038, "Zn 3d": 0.008, "Al 3p": 0.59}}, "ground_state": {"method": "r²SCAN", "program": "our DFT code", "energy_above_hull_meV_per_atom": 58, "magnetic_order": "none"}, "notes_on_the_results": {"notes": ["Within 1.5 eV of the Fermi level the density of states, per eV and atom and averaged over about 0.1 eV, is highest (1.25) at +1.20 eV. It stays above half of that from +0.98 to +1.48 eV. Within 1.5 eV of the Fermi level it is lowest (0.34) at −0.95 eV."]}, "run_times": {"this_property": ["Our DFT code, r²SCAN single point with density of states, 2 runs (12 atoms, 6×6×6 k-mesh, 11×11×11 k-mesh for the density of states): 43 to 46 s each on 16 vCPUs (AMD EPYC).", "Of these, the runs added for the analysis of the shells (methods run: r²SCAN) used 12 vCPU-minutes.", "Of these, the runs added for the analysis of the Fermi level (methods run: r²SCAN) used 11 vCPU-minutes.", "A calculation may also rest on runs that weren't added for it."]}}